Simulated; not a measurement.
{"series": "Responses to fields and strains: AlN with 8 Mg on cation sites and 8 X on cation sites, in a cell of 48 formula units, stress-free", "what_changes": "the element X", "about": "These values are gathered from the members' own records, and the series may have further members that aren't given here. A pair of members is compared in the methods that have both. The methods disagree on it if two put it in opposite orders, each by more than any stated margin, and it's otherwise too close to tell if one is within that margin. Signs are counted likewise. A percentage is null where the mean size is within the margin. Agreement between methods doesn't show that they're right.", "quantities": [{"quantity": "the wurtzite phase's static permittivity along c", "methods_and_checks": ["DFT, for one domain at 0 K, from structures that the learned potential PET-MAD proposed. Each functional has its own relaxations. Against measurements, the static permittivity of stress-free cells in r²SCAN+rVV10 had errors of −35 to +15% (9 values) in AlN and its alloys."], "members": [{"member": "Ti", "r²SCAN+rVV10": 11.67, "r²SCAN": 11.68, "PBEsol": 12.6, "LDA": 12.36, "HSE06": 11.55}, {"member": "Zr", "r²SCAN+rVV10": 12.79, "r²SCAN": 12.78, "PBEsol": 13.75, "LDA": 13.53, "HSE06": 12.82}, {"member": "Hf", "r²SCAN+rVV10": 11.94, "r²SCAN": 11.89, "PBEsol": 12.79, "LDA": 12.61, "HSE06": 12.02}, {"member": "Si", "r²SCAN+rVV10": 9.38, "r²SCAN": 9.41, "PBEsol": 10.06, "LDA": 9.78, "HSE06": 9.36}, {"member": "Ge", "r²SCAN+rVV10": 9.46, "r²SCAN": 9.49, "PBEsol": 10.17, "LDA": 9.87, "HSE06": 9.39}, {"member": "Sn", "r²SCAN+rVV10": 10.25, "r²SCAN": 10.27, "PBEsol": 11.04, "LDA": 10.71, "HSE06": 10.08}], "agreement": {"margin": 0.05, "all methods": {"on_each_member's_sign": {"agree": 6, "disagree": 0}, "on_each_pair's_order": {"agree": 14, "disagree": 0, "too_close_to_tell": 1}}, "r²SCAN against r²SCAN+rVV10": {"on_each_member's_sign": {"agree": 6, "disagree": 0}, "on_each_pair's_order": {"agree": 15, "disagree": 0}, "mean_difference": 0.005, "mean_absolute_difference_as_percent_of_the_mean_size": 0.2, "mean_absolute_difference_in_changes_between_members_as_percent_of_their_mean_size": 2.0}, "PBEsol against r²SCAN+rVV10": {"on_each_member's_sign": {"agree": 6, "disagree": 0}, "on_each_pair's_order": {"agree": 15, "disagree": 0}, "mean_difference": 0.82, "mean_absolute_difference_as_percent_of_the_mean_size": 7.5, "mean_absolute_difference_in_changes_between_members_as_percent_of_their_mean_size": 8.2}, "LDA against r²SCAN+rVV10": {"on_each_member's_sign": {"agree": 6, "disagree": 0}, "on_each_pair's_order": {"agree": 15, "disagree": 0}, "mean_difference": 0.562, "mean_absolute_difference_as_percent_of_the_mean_size": 5.1, "mean_absolute_difference_in_changes_between_members_as_percent_of_their_mean_size": 10.6}, "HSE06 against r²SCAN+rVV10": {"on_each_member's_sign": {"agree": 6, "disagree": 0}, "on_each_pair's_order": {"agree": 14, "disagree": 0, "too_close_to_tell": 1}, "mean_difference": -0.045, "mean_absolute_difference_as_percent_of_the_mean_size": 0.7, "mean_absolute_difference_in_changes_between_members_as_percent_of_their_mean_size": 6.8}}}, {"quantity": "the wurtzite phase's e33, in C/m²", "methods_and_checks": ["DFT, for one domain at 0 K, from structures that the learned potential PET-MAD proposed. Each functional has its own relaxations. Against measurements, the constants e of stress-free cells in r²SCAN+rVV10 had errors of −13 to +24% (14 values) in AlN and its alloys."], "members": [{"member": "Ti", "r²SCAN+rVV10": 1.9, "r²SCAN": 1.82, "PBEsol": 1.98, "LDA": 2.11, "HSE06": 1.86}, {"member": "Zr", "r²SCAN+rVV10": 2.37, "r²SCAN": 2.29, "PBEsol": 2.49, "LDA": 2.61, "HSE06": 2.41}, {"member": "Hf", "r²SCAN+rVV10": 2.37, "r²SCAN": 2.27, "PBEsol": 2.45, "LDA": 2.58, "HSE06": 2.39}, {"member": "Si", "r²SCAN+rVV10": 1.44, "r²SCAN": 1.39, "PBEsol": 1.51, "LDA": 1.58, "HSE06": 1.45}, {"member": "Ge", "r²SCAN+rVV10": 1.34, "r²SCAN": 1.28, "PBEsol": 1.38, "LDA": 1.45, "HSE06": 1.34}, {"member": "Sn", "r²SCAN+rVV10": 1.55, "r²SCAN": 1.49, "PBEsol": 1.57, "LDA": 1.65, "HSE06": 1.53}], "agreement": {"margin": 0.015, "all methods": {"on_each_member's_sign": {"agree": 6, "disagree": 0}, "on_each_pair's_order": {"agree": 14, "disagree": 0, "too_close_to_tell": 1}}, "r²SCAN against r²SCAN+rVV10": {"on_each_member's_sign": {"agree": 6, "disagree": 0}, "on_each_pair's_order": {"agree": 14, "disagree": 0, "too_close_to_tell": 1}, "mean_difference": -0.0717, "mean_absolute_difference_as_percent_of_the_mean_size": 3.9, "mean_absolute_difference_in_changes_between_members_as_percent_of_their_mean_size": 4.0}, "PBEsol against r²SCAN+rVV10": {"on_each_member's_sign": {"agree": 6, "disagree": 0}, "on_each_pair's_order": {"agree": 14, "disagree": 0, "too_close_to_tell": 1}, "mean_difference": 0.0683, "mean_absolute_difference_as_percent_of_the_mean_size": 3.7, "mean_absolute_difference_in_changes_between_members_as_percent_of_their_mean_size": 7.6}, "LDA against r²SCAN+rVV10": {"on_each_member's_sign": {"agree": 6, "disagree": 0}, "on_each_pair's_order": {"agree": 14, "disagree": 0, "too_close_to_tell": 1}, "mean_difference": 0.168, "mean_absolute_difference_as_percent_of_the_mean_size": 9.2, "mean_absolute_difference_in_changes_between_members_as_percent_of_their_mean_size": 12.9}, "HSE06 against r²SCAN+rVV10": {"on_each_member's_sign": {"agree": 6, "disagree": 0}, "on_each_pair's_order": {"agree": 14, "disagree": 0, "too_close_to_tell": 1}, "mean_difference": 0.00167, "mean_absolute_difference_as_percent_of_the_mean_size": 1.2, "mean_absolute_difference_in_changes_between_members_as_percent_of_their_mean_size": 6.4}}}, {"quantity": "the wurtzite phase's d33 with its plane clamped, in pm/V", "methods_and_checks": ["DFT, for one domain at 0 K, from structures that the learned potential PET-MAD proposed. Each functional has its own relaxations. Against measurements, the constants d of stress-free cells in r²SCAN+rVV10 had errors of −22 to +28% (9 values) in AlN and its alloys."], "members": [{"member": "Ti", "r²SCAN+rVV10": 7.33, "r²SCAN": 6.98, "PBEsol": 8.43, "LDA": 8.74, "HSE06": 7.16}, {"member": "Zr", "r²SCAN+rVV10": 10.17, "r²SCAN": 9.77, "PBEsol": 11.97, "LDA": 12.1, "HSE06": 10.54}, {"member": "Hf", "r²SCAN+rVV10": 10.22, "r²SCAN": 9.74, "PBEsol": 11.72, "LDA": 11.94, "HSE06": 10.52}, {"member": "Si", "r²SCAN+rVV10": 4.15, "r²SCAN": 4.01, "PBEsol": 4.72, "LDA": 4.71, "HSE06": 4.19}, {"member": "Ge", "r²SCAN+rVV10": 3.89, "r²SCAN": 3.75, "PBEsol": 4.36, "LDA": 4.36, "HSE06": 3.92}, {"member": "Sn", "r²SCAN+rVV10": 5.02, "r²SCAN": 4.85, "PBEsol": 5.46, "LDA": 5.45, "HSE06": 4.94}], "agreement": {"margin": 0.05, "all methods": {"on_each_member's_sign": {"agree": 6, "disagree": 0}, "on_each_pair's_order": {"agree": 14, "disagree": 0, "too_close_to_tell": 1}}, "r²SCAN against r²SCAN+rVV10": {"on_each_member's_sign": {"agree": 6, "disagree": 0}, "on_each_pair's_order": {"agree": 14, "disagree": 0, "too_close_to_tell": 1}, "mean_difference": -0.28, "mean_absolute_difference_as_percent_of_the_mean_size": 4.1, "mean_absolute_difference_in_changes_between_members_as_percent_of_their_mean_size": 5.1}, "PBEsol against r²SCAN+rVV10": {"on_each_member's_sign": {"agree": 6, "disagree": 0}, "on_each_pair's_order": {"agree": 14, "disagree": 0, "too_close_to_tell": 1}, "mean_difference": 0.98, "mean_absolute_difference_as_percent_of_the_mean_size": 14.4, "mean_absolute_difference_in_changes_between_members_as_percent_of_their_mean_size": 20.0}, "LDA against r²SCAN+rVV10": {"on_each_member's_sign": {"agree": 6, "disagree": 0}, "on_each_pair's_order": {"agree": 14, "disagree": 0, "too_close_to_tell": 1}, "mean_difference": 1.09, "mean_absolute_difference_as_percent_of_the_mean_size": 16.0, "mean_absolute_difference_in_changes_between_members_as_percent_of_their_mean_size": 23.3}, "HSE06 against r²SCAN+rVV10": {"on_each_member's_sign": {"agree": 6, "disagree": 0}, "on_each_pair's_order": {"agree": 14, "disagree": 0, "too_close_to_tell": 1}, "mean_difference": 0.0817, "mean_absolute_difference_as_percent_of_the_mean_size": 2.4, "mean_absolute_difference_in_changes_between_members_as_percent_of_their_mean_size": 7.4}}}, {"quantity": "the wurtzite phase's thickness coupling kt², in %", "methods_and_checks": ["DFT, for one domain at 0 K, from structures that the learned potential PET-MAD proposed. Each functional has its own relaxations. Against measurements, the coupling of stress-free cells in r²SCAN+rVV10 had errors of −4 to +94% (7 values) in AlN and its alloys."], "members": [{"member": "Ti", "r²SCAN+rVV10": 11.9, "r²SCAN": 10.9, "PBEsol": 13.0, "LDA": 14.4, "HSE06": 11.5}, {"member": "Zr", "r²SCAN+rVV10": 17.5, "r²SCAN": 16.5, "PBEsol": 19.7, "LDA": 20.9, "HSE06": 18.3}, {"member": "Hf", "r²SCAN+rVV10": 18.6, "r²SCAN": 17.4, "PBEsol": 20.2, "LDA": 21.6, "HSE06": 19.1}, {"member": "Si", "r²SCAN+rVV10": 6.7, "r²SCAN": 6.3, "PBEsol": 7.4, "LDA": 7.9, "HSE06": 6.8}, {"member": "Ge", "r²SCAN+rVV10": 5.8, "r²SCAN": 5.4, "PBEsol": 6.3, "LDA": 6.8, "HSE06": 6.0}, {"member": "Sn", "r²SCAN+rVV10": 7.9, "r²SCAN": 7.4, "PBEsol": 8.1, "LDA": 8.6, "HSE06": 7.8}], "agreement": {"margin": 0.15, "all methods": {"on_each_member's_sign": {"agree": 6, "disagree": 0}, "on_each_pair's_order": {"agree": 15, "disagree": 0}}, "r²SCAN against r²SCAN+rVV10": {"on_each_member's_sign": {"agree": 6, "disagree": 0}, "on_each_pair's_order": {"agree": 15, "disagree": 0}, "mean_difference": -0.75, "mean_absolute_difference_as_percent_of_the_mean_size": 6.6, "mean_absolute_difference_in_changes_between_members_as_percent_of_their_mean_size": 6.3}, "PBEsol against r²SCAN+rVV10": {"on_each_member's_sign": {"agree": 6, "disagree": 0}, "on_each_pair's_order": {"agree": 15, "disagree": 0}, "mean_difference": 1.05, "mean_absolute_difference_as_percent_of_the_mean_size": 9.2, "mean_absolute_difference_in_changes_between_members_as_percent_of_their_mean_size": 13.6}, "LDA against r²SCAN+rVV10": {"on_each_member's_sign": {"agree": 6, "disagree": 0}, "on_each_pair's_order": {"agree": 15, "disagree": 0}, "mean_difference": 1.97, "mean_absolute_difference_as_percent_of_the_mean_size": 17.3, "mean_absolute_difference_in_changes_between_members_as_percent_of_their_mean_size": 20.7}, "HSE06 against r²SCAN+rVV10": {"on_each_member's_sign": {"agree": 6, "disagree": 0}, "on_each_pair's_order": {"agree": 15, "disagree": 0}, "mean_difference": 0.183, "mean_absolute_difference_as_percent_of_the_mean_size": 3.1, "mean_absolute_difference_in_changes_between_members_as_percent_of_their_mean_size": 7.9}}}, {"quantity": "the wurtzite phase's C33, in GPa", "methods_and_checks": ["DFT, for one domain at 0 K, from structures that the learned potential PET-MAD proposed. Each functional has its own relaxations. Against measurements, the stiffness of stress-free cells in r²SCAN+rVV10 had errors of −16 to +14% (19 values) in AlN and its alloys."], "members": [{"member": "Ti", "r²SCAN+rVV10": 259.0, "r²SCAN": 261.0, "PBEsol": 235.0, "LDA": 241.0, "HSE06": 260.0}, {"member": "Zr", "r²SCAN+rVV10": 233.0, "r²SCAN": 234.0, "PBEsol": 208.0, "LDA": 216.0, "HSE06": 228.0}, {"member": "Hf", "r²SCAN+rVV10": 232.0, "r²SCAN": 234.0, "PBEsol": 209.0, "LDA": 216.0, "HSE06": 228.0}, {"member": "Si", "r²SCAN+rVV10": 348.0, "r²SCAN": 347.0, "PBEsol": 321.0, "LDA": 336.0, "HSE06": 345.0}, {"member": "Ge", "r²SCAN+rVV10": 344.0, "r²SCAN": 343.0, "PBEsol": 318.0, "LDA": 334.0, "HSE06": 342.0}, {"member": "Sn", "r²SCAN+rVV10": 309.0, "r²SCAN": 308.0, "PBEsol": 288.0, "LDA": 302.0, "HSE06": 310.0}], "agreement": {"margin": 1.5, "all methods": {"on_each_member's_sign": {"agree": 6, "disagree": 0}, "on_each_pair's_order": {"agree": 14, "disagree": 0, "too_close_to_tell": 1}}, "r²SCAN against r²SCAN+rVV10": {"on_each_member's_sign": {"agree": 6, "disagree": 0}, "on_each_pair's_order": {"agree": 14, "disagree": 0, "too_close_to_tell": 1}, "mean_difference": 0.333, "mean_absolute_difference_as_percent_of_the_mean_size": 0.5, "mean_absolute_difference_in_changes_between_members_as_percent_of_their_mean_size": 2.7}, "PBEsol against r²SCAN+rVV10": {"on_each_member's_sign": {"agree": 6, "disagree": 0}, "on_each_pair's_order": {"agree": 14, "disagree": 0, "too_close_to_tell": 1}, "mean_difference": -24.3, "mean_absolute_difference_as_percent_of_the_mean_size": 8.5, "mean_absolute_difference_in_changes_between_members_as_percent_of_their_mean_size": 4.2}, "LDA against r²SCAN+rVV10": {"on_each_member's_sign": {"agree": 6, "disagree": 0}, "on_each_pair's_order": {"agree": 14, "disagree": 0, "too_close_to_tell": 1}, "mean_difference": -13.3, "mean_absolute_difference_as_percent_of_the_mean_size": 4.6, "mean_absolute_difference_in_changes_between_members_as_percent_of_their_mean_size": 8.3}, "HSE06 against r²SCAN+rVV10": {"on_each_member's_sign": {"agree": 6, "disagree": 0}, "on_each_pair's_order": {"agree": 14, "disagree": 0, "too_close_to_tell": 1}, "mean_difference": -2.0, "mean_absolute_difference_as_percent_of_the_mean_size": 0.9, "mean_absolute_difference_in_changes_between_members_as_percent_of_their_mean_size": 4.8}}}]}